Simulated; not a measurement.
{"formula": "K2Cu2ThS4", "space_group": "C2/m", "property": "electric field gradients and quadrupole couplings", "method": {"name": "r²SCAN", "program": "dft", "known_error": "In our tests on 74 crystals, 83 quadrupole couplings of various elements lay typically 10% from the measured ones, and within 25% four times in five, though small ones can be far off."}, "notes": ["The gradients are for atoms at rest. Vzz is the tensor's principal value of largest size. A coupling is the size of eQVzz/h, for the isotope's tabulated quadrupole moment Q (Stone, IAEA, INDC(NDS)-0833, 2021). A site's number counts its element's sites in the structure's order.", "Spin–orbit coupling is left out, which can move the gradients at and beside Th. In our tests it moved some heavy elements' by next to nothing, and Bi's in Bi₂Se₃ by over half.", "We haven't compared a gradient at Th with measurement, so the known error doesn't cover it.", "The remaining notes are on the crystal's structure and ground state.", "r²SCAN puts Cu's and Ag's filled d levels too high, so such a compound's gap is typically 0.6 to 1.1 eV too narrow, and can close."], "structure": {"cell": {"a": 14.533, "b": 4.013, "c": 7.617, "beta": 110.18}, "sites": [["K", "4i", 0.1378, 0, 0.566], ["Cu", "4i", 0.3185, 0, 0.012], ["Th", "2a", 0, 0, 0], ["S", "4i", 0.2028, 0, 0.1728], ["S", "4i", 0.4767, 0, 0.2376]], "relaxed_in": "r²SCAN", "starting_structure": "a measured one from the Crystallography Open Database"}, "values": {"sites": {"K": {"Vzz_1e21_V_per_m2": -0.78, "asymmetry": 0.43, "isotope": "39K", "quadrupole_coupling_size_MHz": 1.14, "highest_NQR_line_MHz": 0.587}, "Cu": {"Vzz_1e21_V_per_m2": 1.13, "asymmetry": 0.77, "Vzz_axis": "at 31° to its shortest bond (to S)", "isotope": "63Cu", "quadrupole_coupling_size_MHz": 6.01, "highest_NQR_line_MHz": 3.29}, "Th": {"Vzz_1e21_V_per_m2": 14.0, "asymmetry": 0.17, "isotope": "229Th", "quadrupole_coupling_size_MHz": 1054, "highest_NQR_line_MHz": 314}, "S1": {"Vzz_1e21_V_per_m2": -5.58, "asymmetry": 0.01, "isotope": "33S", "quadrupole_coupling_size_MHz": 9.37, "highest_NQR_line_MHz": 4.68}, "S2": {"Vzz_1e21_V_per_m2": 4.62, "asymmetry": 0.04, "isotope": "33S", "quadrupole_coupling_size_MHz": 7.75, "highest_NQR_line_MHz": 3.88}}}, "ground_state": {"method": "r²SCAN", "program": "dft", "energy_above_hull_meV_per_atom": 1, "magnetic_order": "none"}, "notes_on_the_results": {"notes": ["By Löwdin's projections, Cu's d orbitals hold 9.80 electrons, and dxy + dx²−y² − (dxz + dyz)/2 − dz² is +0.03, with z along the axis of Vzz. These counts move charge from anions to cations, so they compare only between sites with like neighbours, and to about 0.03 electron. A positive imbalance makes Vzz more positive, but uneven p orbitals, which aren't counted, often outweigh it."]}, "run_times": {"this_property": ["r²SCAN single point with electric field gradients (9 atoms, 200 k-points): 15 s on 4 vCPUs (AMD EPYC).", "r²SCAN single point (9 atoms, 200 k-points): 20 s on 4 vCPUs (AMD EPYC).", "Together these used 2.3 vCPU-minutes."]}}